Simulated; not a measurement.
{"formula": "MgHgS2", "space_group": "Pmc2_1", "property": "electronic permittivity and Born charges", "method": {"name": "HSE06 perturbation theory, with the ions held, on the structure from r²SCAN", "program": "dft", "known_error": "In our tests of HSE06 on 19 crystals without moments, the electronic permittivity was typically 2% from the measured one, and at worst 35% too low."}, "notes": ["The indices and the reflectance, at normal incidence, hold well below the gap and above the vibrations, and the polarisability is by Clausius and Mossotti's relation. A single permittivity is a mean over directions, and the single index and the reflectance follow from the mean electronic permittivity. The principal indices are listed lowest first, and the birefringence is their spread.", "Tensors have x along a and y in the plane of a and b, and a Born tensor is that of the atom at its site's listed position, with a row for each direction of the field. An element's sites are numbered in the structure's order.", "The structure's stability wasn't tested in HSE06.", "The values leave out spin–orbit coupling.", "The remaining notes are on the crystal's structure and ground state.", "The gap in r²SCAN is typically 20 to 30% too narrow, by our tests."], "values": {"electronic_permittivity": 5.18, "refractive_index": 2.28, "principal_refractive_indices": [2.246, 2.286, 2.297], "birefringence": 0.052, "reflectance_below_the_gap": 0.152, "electronic_polarisability_Å3_per_formula_unit": 13.5, "electronic_permittivity_tensor": [[5.28, 0, 0], [0, 5.04, 0], [0, 0, 5.23]], "born_charges_e": [{"site": "Mg", "mean": 1.98, "tensor": [[1.81, 0, 0], [0, 2.12, -0.18], [0, 0.31, 2.0]]}, {"site": "Hg", "mean": 2.45, "tensor": [[2.62, 0, 0], [0, 2.19, -0.17], [0, 0.3, 2.53]]}, {"site": "S1", "mean": -2.29, "tensor": [[-2.52, 0, 0], [0, -2.17, 0.14], [0, -0.01, -2.17]]}, {"site": "S2", "mean": -2.14, "tensor": [[-1.91, 0, 0], [0, -2.15, 0.07], [0, 0.05, -2.36]]}]}, "structure": {"cell": {"a": 4.113, "b": 7.057, "c": 6.689}, "sites": [["Mg", "2a", 0, 0.1691, 0], ["Hg", "2b", 0.5, 0.3271, 0.4958], ["S", "2a", 0, 0.1538, 0.6341], ["S", "2b", 0.5, 0.3259, 0.1121]], "relaxed_in": "r²SCAN", "starting_structure": "a calculated one from the Alexandria database"}, "ground_state": {"method": "r²SCAN", "program": "dft", "energy_above_hull_meV_per_atom": 35, "magnetic_order": "none"}, "run_times": {"this_property": ["HSE06 single point (8 atoms, 24 k-points): 10 s on 16 vCPUs (AMD EPYC).", "HSE06 DFPT permittivity and Born charges with their ground state (8 atoms, 24 k-points, 288-point k-mesh for the field's response in a reduced basis, 768-point k-mesh for the sum of the electric susceptibility, 12-point k-mesh for the exact exchange in that response): 8.8 min on 32 vCPUs (AMD EPYC).", "Together these used 4.8 vCPU-hours."]}}